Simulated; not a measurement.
{"formula": "Ta2W", "space_group": "Cmcm", "property": "relaxed structure and formation energy", "method": {"name": "r²SCAN", "program": "dft", "known_error": "On alloys and other crystals with few anions or none in our tests, it missed measured formation enthalpies by 0.05 eV per atom and volumes by 1.5% on average. Its competing phases and elements may have used any of our builds. Put on one zero, their energies agreed within 0.13 meV per atom in nine of ten, but about one magnetic run in fifty ended in another state."}, "notes": ["A learned potential took the relaxation's first steps, and DFT finished it. No distortion of lower symmetry was looked for, except any that an order of spins or orbitals brings, so the crystal may be unstable against one.", "The values with spin–orbit coupling rest on a further run, with no atom moved. All the others leave it out.", "The hull is built from a list of measured and predicted phases of these elements, in the same method. Most of those were relaxed by a learned potential and then loosely by DFT, which in a few left the potential's cell as it was.", "In our tests the cohesive energies of 22 transition metals missed by 0.4 eV per atom on average, and a compound carries its elements' errors in proportion.", "The states at the Fermi level are averaged over about 0.1 eV.", "A label such as Ta1 counts that element's sites, in the structure's order.", "The formation energy is relative to bcc Ta and bcc W."], "values": {"formation_energy_eV_per_atom": -0.078, "energy_above_hull_meV_per_atom": 0, "cohesive_energy_eV_per_atom": 8.04, "band_gap_eV": 0.0, "states_at_fermi_level_per_eV_per_atom": 0.82, "unenhanced_sommerfeld_coefficient_mJ_per_K2_per_mol_of_atoms": 1.92, "density_g_per_cm3": 17.54, "volume_Å3_per_atom": 17.22, "magnetic_order": "none", "formation_energy_with_spin_orbit_eV_per_atom": -0.075, "band_gap_with_spin_orbit_eV": 0.0, "states_at_fermi_level_with_spin_orbit_per_eV_per_atom": 0.83, "dimensions_of_bonding": 3, "is_polar": false, "nearest_neighbours_Å": {"Ta–W": 2.74}, "neighbours": {"Ta1": "6 W (2 at 2.78 and 4 at 2.83 Å) and 8 Ta at 2.90 to 3.25 Å", "Ta2": "4 W (2 at 2.74 and 2 at 3.30 Å) and 10 Ta at 2.84 to 3.25 Å", "W": "10 Ta (8 at 2.74 to 2.83 and 2 at 3.30 Å) and 4 W (2 at 3.25 and 2 at 3.27 Å)"}, "lowest_mixture_of_other_formulas": [{"formula": "Ta3W", "space_group": "Immm", "share_of_atoms": 0.667, "formation_energy_eV_per_atom": -0.064, "structure_is_from": "Alexandria"}, {"formula": "TaW", "space_group": "Imma", "share_of_atoms": 0.333, "formation_energy_eV_per_atom": -0.107, "structure_is_from": "OQMD"}], "energy_above_that_mixture_meV_per_atom": 0}, "structure": {"cell": {"a": 3.252, "b": 13.705, "c": 4.637}, "sites": [["Ta", "4c", 0, 0.0803, 0.25], ["Ta", "4c", 0, 0.7555, 0.25], ["W", "4c", 0, 0.416, 0.25]], "relaxed_in": "r²SCAN", "before_relaxation": {"source": "a calculated one from the Alexandria database", "space_group": "Cmcm", "cell": {"a": 3.269, "b": 13.779, "c": 4.644}, "sites": [["Ta", "4c", 0, 0.0804, 0.25], ["Ta", "4c", 0, 0.7549, 0.25], ["W", "4c", 0, 0.4163, 0.25]]}}, "notes_on_the_results": {"notes": ["Another structure of this formula, one from Alexandria in space group I4/mmm, lies 1 meV per atom below the crystal, which counts as a tie, and has nearly the same volume.", "The relaxed crystal is itself among the listed phases, one from Alexandria.", "No lower state came from starting with parallel or opposed spins."]}, "run_times": {"relaxation_and_ground_state": ["The learned potential PET-MAD, first guess at the structure, which DFT may not use (6 atoms): 17 s on 4 vCPUs (AMD EPYC).", "r²SCAN single point, 16 runs: from 7 s (6 atoms, 360 k-points, light settings) to 35 s (12 atoms, 200 k-points, spin-polarised, light settings) on 4 vCPUs (AMD EPYC), summing to 3.5 min.", "r²SCAN single point, 3 runs (12 atoms, spin-polarised, light settings): from 10 s to 20 s (both of those: 192 k-points) on 16 vCPUs (AMD EPYC), summing to 42 s.", "r²SCAN relaxation (6 atoms, 360 k-points, 7 steps): 24 s on 4 vCPUs (AMD EPYC).", "r²SCAN relaxation (6 atoms, 900 k-points, 4 steps): 6 s on 16 vCPUs (AMD EPYC).", "r²SCAN single point with band energies (6 atoms, 450 k-points, bands at 358 k-points): 6 s on 16 vCPUs (AMD EPYC).", "r²SCAN single point with density of states (6 atoms, 300 k-points, 2,400-point k-mesh for the density of states): 13 s on 16 vCPUs (AMD EPYC).", "r²SCAN+SOC single point with density of states (6 atoms, 300 k-points, 2,400-point k-mesh for the density of states): 20 s on 16 vCPUs (AMD EPYC).", "Together these used 40 vCPU-minutes."]}}